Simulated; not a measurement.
{"formula": "Sr7Nb6O21", "space_group": "R-3", "property": "core-level shift in X-ray photoemission", "of": {"line": "O 1s", "reference": "IrO₂, in space group 136"}, "method": {"name": "r²SCAN without spin–orbit coupling, with a core electron lifted to the Fermi level on one atom in a supercell of 136 atoms, and the valence electrons relaxed (ΔSCF). Our own script subtracts the reference crystal's result", "program": "VASP 6.6.1", "known_error": "In our tests on 43 lines of metals it missed the measured shifts by 0.3 eV on average, and Pd's and Pt's in intermetallics were about 0.6 too high."}, "notes": ["The sites of O are numbered as the structure lists them, and a value without a site is the mean over its atoms.", "A positive shift is a higher binding energy than the reference's. The initial-state part is from the level's depth in the ground state, and the screening part is positive where the hole is screened less well than in the reference. Satellites, vibrations and surfaces are left out.", "The level's depth is from the crystal's own cell, and the screening part from two runs of the supercell with the same settings, with the hole and without. There the hole's atom is a species of its own, and the others may have softer PAW files.", "The reference was calculated at its measured structure."], "structure": {"cell": {"a": 5.679, "c": 48.53}, "sites": [["Sr", "3a", 0, 0, 0], ["Sr", "6c", 0, 0, 0.1525], ["Sr", "6c", 0, 0, 0.2327], ["Sr", "6c", 0, 0, 0.3837], ["Nb", "6c", 0, 0, 0.0728], ["Nb", "6c", 0, 0, 0.3095], ["Nb", "6c", 0, 0, 0.457], ["O", "9e", 0.5, 0, 0], ["O", "18f", 0.0048, 0.4623, 0.2398], ["O", "18f", 0.001, 0.4388, 0.1404], ["O", "18f", 0.0054, 0.5243, 0.6196]], "relaxed_in": "r²SCAN", "starting_structure": "a measured one from the Crystallography Open Database"}, "values": {"binding_energy_from_the_fermi_level_eV": 530.55, "binding_energy_shift_eV": 0.55, "initial_state_part_eV": -0.27, "screening_part_eV": 0.82, "binding_energy_from_the_fermi_level_by_site_eV": {"O1": 530.9, "O2": 530.45, "O3": 530.34, "O4": 530.68}, "binding_energy_shift_by_site_eV": {"O1": 0.9, "O2": 0.45, "O3": 0.34, "O4": 0.68}, "initial_state_part_by_site_eV": {"O1": 0.17, "O2": -0.33, "O3": -0.66, "O4": -0.06}, "screening_part_by_site_eV": {"O1": 0.73, "O2": 0.77, "O3": 1.0, "O4": 0.74}, "counted_from": "the Fermi level", "reference_counted_from": "the Fermi level"}, "ground_state": {"method": "r²SCAN", "program": "our DFT code", "energy_above_hull_meV_per_atom": 0, "magnetic_order": "none"}, "notes_on_the_results": {"notes": ["The remaining notes are on the crystal's structure and ground state.", "The ground state's Fermi level lies about 0.4 eV above a gap of about 3.0 eV, with 2 electrons between them for every 34 atoms."]}, "run_times": {"this_property": ["VASP, r²SCAN ground state with its core levels, 2 runs: 61 s (6 atoms, 1,408 k-points) and 7.4 min (34 atoms, 196 k-points) on 16 vCPUs.", "VASP, r²SCAN ΔSCF core-level binding energy from a ground state and a core-hole run, 5 runs: from 15 min (48 atoms, 75 k-points) to 86 min (136 atoms, 16 k-points) on 16 vCPUs, summing to 5.5 h.", "Together these used 90 vCPU-hours.", "Its runs, timed or not, include those on its reference."]}}